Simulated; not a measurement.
{"formula": "LaCeOs2P2O2", "space_group": "P4mm", "property": "plasma frequency and Fermi velocity", "method": {"name": "r²SCAN", "program": "The DFT code and BoltzTraP2 26.3.1", "known_error": "In our tests on 28 metals, its plasma frequencies missed the measured ones by 13% in the median and were mostly too high, most of all in the magnets Fe and FeSn, at 1.7 and 2.6 times the measured."}, "notes": ["BoltzTraP2 interpolated the bands from 353 irreducible k-points. The sums over the Fermi surface are at 300 K, without spin–orbit coupling, averaged over magnetic domains. The plasma frequency is Drude's, unscreened. All electrons are taken to have one mean free path λ, which isn't calculated. Correlations that make electrons heavier are left out.", "These are the figures of the magnetic order that is given, and can change much with that order.", "Where Ce's 4f states lie at the Fermi level, their correlation can make the real velocity and plasma frequency far lower.", "The remaining notes are on the crystal's structure and ground state.", "r²SCAN leaves the 4f electron of trivalent Ce at the Fermi level, which can make an insulator a metal. A partly filled 4f shell has several states in r²SCAN, and a calculation can end in one that is up to 0.1 eV per atom above the lowest.", "r²SCAN can give a metal moments that are too large, or that the real one lacks, and can choose the wrong order."], "caution": "The crystal's structure or ground state is in some doubt; see the notes after the results.", "values": {"plasma_frequency_eV": 2.06, "rms_fermi_velocity_1e5_m_per_s": 2.1, "resistivity_times_mean_free_path_1e-16_ohm_m2": 33.0, "lowest_plasma_frequency_eV": 0.3, "highest_plasma_frequency_eV": 2.51, "resistivity_times_mean_free_path_along_best_axis_1e-16_ohm_m2": 22.4, "resistivity_times_mean_free_path_along_worst_axis_1e-16_ohm_m2": 591}, "structure": {"cell": {"a": 4.048, "c": 8.276}, "sites": [["La", "1a", 0, 0, 0], ["Ce", "1b", 0.5, 0.5, 0.2937], ["Os", "2c", 0.5, 0, 0.6432], ["P", "1a", 0, 0, 0.5031], ["P", "1b", 0.5, 0.5, 0.7849], ["O", "2c", 0.5, 0, 0.1542]], "relaxed_in": "r²SCAN", "starting_structure": "a calculated one from the Open Quantum Materials Database"}, "ground_state": {"method": "r²SCAN", "program": "dft", "energy_above_hull_meV_per_atom": 0, "magnetic_order": "antiferromagnetic", "kind_of_order_is_decided_in_this_method": false}, "notes_on_the_results": {"notes": ["The plasma frequency is 2.51 eV in the ab plane and 0.30 along c, with a root mean square of 2.06. On their own k-mesh, these sums have 0.62 states per eV and atom at the Fermi level.", "The resistivity times λ is 22.4 × 10⁻¹⁶ Ω m² in the ab plane and 591 along c, with a harmonic mean of 33.0.", "The remaining notes are on the crystal's structure and ground state.", "The magnetic order is undecided, since the lowest states are too close to rank with confidence."]}, "run_times": {"this_property": ["r²SCAN single point with band energies, 5 runs (16 atoms, 350 k-points, spin-polarised): from 2.6 min (bands at 61 k-points) to 6.4 min (bands at 353 k-points) on 16 vCPUs (Intel Xeon), summing to 22 min.", "BoltzTraP2, band interpolation and Boltzmann transport, 3 runs (16 atoms, 18 bands): from 4 s (61 irreducible k-points) to 6 s (353 irreducible k-points) on 4 vCPUs (AMD EPYC), summing to 14 s.", "Together these used 5.9 vCPU-hours."]}}